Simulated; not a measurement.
{"property": "capture of carriers at a defect's level", "host": "Hf₀.₅Zr₀.₅O₂ in hafnia's polar orthorhombic form, with Hf and Zr in alternate (001) planes", "formula": "HfZrO4", "space_group": "Pc", "defect": "Si on a site of Hf next to Sr on a site of Hf", "symbol": "Si_Hf–Sr_Hf", "level": "(-1/-2)", "series": ["Capture at the levels of Si_Hf–Sr_Hf in Hf₀.₅Zr₀.₅O₂ in hafnia's polar orthorhombic form, with Hf and Zr in alternate (001) planes", "Capture at the (-1/-2) level of Si_Hf in Hf₀.₅Zr₀.₅O₂ in hafnia's polar orthorhombic form, with Hf and Zr in alternate (001) planes, alone and with a neighbouring defect", "Capture at the (-1/-2) level of Sr_Hf in Hf₀.₅Zr₀.₅O₂ in hafnia's polar orthorhombic form, with Hf and Zr in alternate (001) planes, alone and with a neighbouring defect"], "method": "Every value is calculated by DFT, and not measured, in our plane-wave PAW DFT code. Each is under its method's name: the screened hybrid HSE06; DD-r²SCAN, which is r²SCAN with a share of 1/ε∞ = 0.205 of unscreened exact exchange; the middle-range hybrid HISS; or plain r²SCAN, whose gap is too narrow. The cell has 144 sites, on r²SCAN's lattice, with one mean-value k-point and smooth cutoffs centred on 510 eV (HSE06 and HISS) and 540 eV (DD-r²SCAN and r²SCAN). Each charge's start came from a search of many sites, shapes and spins in r²SCAN and HSE06, on an earlier build. HSE06 relaxed those starts. To find two states that a downhill path joins, one charge's structure is then given the other charge and relaxed. Each method relaxed both states at those spins, and followed each along the line through the minima, with closed shells kept unpolarised. Lower electronic states were searched for at both minima's structures, and not at the other points. The points take a looser SCF tolerance than the default, which moved a test's energy by under 0.2 meV. Where the carrier leaves its orbital on the defect, the difference of the two curves is extended as a straight line. Levels have Kumagai and Oba's correction (Phys. Rev. B 89, 195205), and count from that method's own band edges. The ions beyond the cell are added, as a second vibration that a point charge displaces, to the relaxation energies, Huang–Rhys factors, light, barriers and cross-sections. Cross-sections follow Alkauskas, Yan and Van de Walle (Phys. Rev. B 90, 075202), on each method's anharmonic curves. All take HSE06's electron–phonon coupling with the bands within 26 meV of the edge, uncorrected for the cell's charge, and a point charge's Sommerfeld factor at HSE06's harmonic mean mass. That analysis is by our own code. There is no spin–orbit coupling, dispersion term, vibrational entropy or narrowing of the gap by vibrations.", "lab_check": {"result": "This kind missed most of the marks that were set before it was compared with measurements. Only its levels passed. The figures are HSE06's, mostly for Si, Ge and GaN, and no gate oxide or silicon nitride was checked.", "levels": "Passed in HSE06 and DD-r²SCAN, and missed in the other two. 55 of 57 were found, and missed by 0.13 eV on average (10% of the gap), and by up to 0.67. DD-r²SCAN's missed by 0.13, HISS's by 0.18 and r²SCAN's by 0.28. Differences within a host missed by 0.14 eV, which is 90% of their mean size, though those over 0.2 eV had the right sign in 93% of pairs. The only three in oxides (Ga₂O₃ and ZnO) were all about 0.4 eV too shallow (34 to 71% of their depth). HSE06's gaps of GaN and AlN are 8% too narrow, and the other hybrids' 5 to 16% too wide. Oxides' gaps may be further off.", "relaxation_energies": "Missed. 20 were too large by 0.17 eV on average (53% of the measured mean), as an offset and not a factor, and the other hybrids' were larger still. In GaN about 0.07 eV of that comes from how the measured ones are defined. Changes within a host were good to 28%, and those over 0.1 eV had the right sign in 96% of pairs. Ten phonon energies were 37% too low, largely as they leave out the ions beyond the cell.", "light": "Missed. All 16 energies were too low, by 0.45 eV on average (17%; DD-r²SCAN's missed by 12% and HISS's by 11%) and by up to 1.3 in ZnO, though changes over 0.2 eV within a host all had the right sign. Ten widths in GaN were within 11% on average, but their order was unreliable.", "cross_sections": "Missed badly. 30 of 44 got a value. The 16 that release under three times their relaxation energy were off by a median factor of 10, and by up to 10⁵. The other 14 were off by a median factor of about 6,000, and by up to 10¹⁰ or more, nearly all too low, as were all 7 at attractive centres.", "barriers": "Missed. The cross-sections' own had a value for only 11, which missed by 0.02 eV on average, or as much as their size. Of the 16 classical barriers on the curves, 8 were under 0.1 eV, and the rest were 0.12 to 2.3 eV. So a high barrier or a small cross-section here doesn't show that the real capture is slow."}, "known_error": "A random sample, of 69 levels of 25 defects, was repeated in HSE06 in a cell about twice as large, at one k-point. In gaps over 2 eV the levels moved by 0.3% of the gap on average, the relaxation energies by 1.5% of their mean and the barriers by 5% of theirs. In narrower gaps those were 1.3%, 7% and 27%, the last mostly in a few cases. Cross-sections typically moved under twofold, but at worst by over 10⁵ (in Ge). By the later, fuller set of those repeats, about one in nine distances between the minima, and one in seven Huang–Rhys factors, moved by 10% or more. Searching 26 crossings in all coordinates changed their barriers by about 20% of their mean, and lowered 5 by over 0.1 eV. In a small cell, VASP's HSE06 repeated 172 sums of the two relaxation energies to 0.3% of their mean in the wider gaps, and to 0.5% in the narrower. In one more it ended in another electronic state, and was 55% higher. A barrier that rests on an extended curve is rough. Searching 61 defects again, with three times the random moves, found a lower state at 7 of their 183 stable charges (4%).", "definitions": "Q is the mass-weighted distance along the straight line from the higher charge's minimum (x = 0) to the lower's (x = 1). A charge's relaxation energy is its energy at the other's structure above its own minimum. Its phonon energy is from the cell's curvature along Q about that minimum, and its Huang–Rhys factor counts the phonons in its relaxation. A barrier on the curves is the least classical energy at which the two states meet, with the carrier at its band's edge. Tunnelling or a crossing off the line can make a real activation energy far lower, and a repulsive centre's field adds to it. Marcus's is (released − λ)²/4λ, for the mean relaxation energy λ, where the two are within twofold. A capture is inverted if it releases more than the final charge's relaxation energy. Light's energies are vertical ones, between the level and that band's edge. They're given where they lie in the gap and both charges keep the carrier on the defect, and don't show that it glows. A width is at half height, for a Gaussian. It takes one vibration along the line for all those in the cell, and so is narrower than they would give wherever soft and stiff ones both take part. A cross-section is for direct capture by many phonons alone, into one final structure, and is the coefficient over √(3kT/m), with the density-of-states mass. It leaves out capture through excited or hydrogen-like states, other vibrations, Auger capture and light, so a real one can be far larger. The carrier is taken to be in its band, though many oxides trap holes by themselves. A host's atom between the sites, with an empty site beside it, has sometimes just swung aside by about 1 Å, with its bonds whole. A small v is a vacancy.", "notes_with_values_in_HSE06_unless_they_name_another_method": ["In this host HSE06 traps a hole with no defect, about 0.35 eV from its band's edge. So a defect binds one only by as much as its level is deeper than that.", "Some of these results are doubtful; see the notes after them."], "band_gap_eV": {"HSE06": 5.62, "DD-r²SCAN": 6.33, "HISS": 6.49, "r²SCAN": 4.47}, "level_above_valence_band_eV": {"HSE06": 1.36, "DD-r²SCAN": 1.73, "HISS": 1.83, "r²SCAN": 0.69}, "distance_between_the_minima_u½Å": {"HSE06": 2.69, "DD-r²SCAN": 2.73, "HISS": 2.79, "r²SCAN": 2.53}, "longest_move_of_an_atom_Å": {"HSE06": 0.21, "DD-r²SCAN": 0.21, "HISS": 0.21, "r²SCAN": 0.19}, "part_of_each_relaxation_energy_from_ions_beyond_the_cell_eV": 0.29, "states": [{"charge": -1, "net_spin_μB": 1, "structure_in_HSE06": "One Sr lies on a 7-fold site of Hf, with 8 O at 2.35 to 2.93 Å. One Si lies 0.55 Å from a 7-fold site of Hf, with 4 O at 1.65 to 1.68 Å. Those two atoms are 3.35 Å apart.", "relaxation_is_a_rough_one_from_an_extended_curve_in": "r²SCAN", "relaxation_energy_eV": {"HSE06": 1.28, "DD-r²SCAN": 1.36, "HISS": 1.51, "r²SCAN": 0.9}, "phonon_energy_meV": {"HSE06": 38, "DD-r²SCAN": 38, "HISS": 39, "r²SCAN": 35}, "Huang_Rhys_factor": {"HSE06": 29.0, "DD-r²SCAN": 31.0, "HISS": 35.0, "r²SCAN": 21.0}}, {"charge": -2, "net_spin_μB": 0, "structure_in_HSE06": "One Sr lies on a 7-fold site of Hf, with 8 O at 2.35 to 3.00 Å. One Si lies 0.56 Å from a 7-fold site of Hf, with 4 O at 1.66 to 1.71 Å. Those two atoms are 3.32 Å apart.", "relaxation_energy_eV": {"HSE06": 1.73, "DD-r²SCAN": 1.74, "HISS": 1.84, "r²SCAN": 1.48}, "phonon_energy_meV": {"HSE06": 39, "DD-r²SCAN": 39, "HISS": 40, "r²SCAN": 38}, "Huang_Rhys_factor": {"HSE06": 40.0, "DD-r²SCAN": 41.0, "HISS": 42.0, "r²SCAN": 35.0}}], "electron_capture": {"reaction": "Si_Hf–Sr_Hf(-1) + e⁻ → Si_Hf–Sr_Hf(-2)", "centre": "repulsive", "energy_released_eV": {"HSE06": 4.26, "DD-r²SCAN": 4.6, "HISS": 4.67, "r²SCAN": 3.78}, "Marcus's_barrier_eV": {"HSE06": 1.27, "DD-r²SCAN": 1.5, "HISS": 1.33, "r²SCAN": 1.4}, "emitted_light_eV": {"HSE06": 2.54, "DD-r²SCAN": 2.86, "HISS": 2.83, "r²SCAN": 2.3}, "its_width_at_0_K_eV": {"HSE06": 0.71, "DD-r²SCAN": 0.71, "HISS": 0.73, "r²SCAN": 0.67}, "absorbed_light_that_frees_the_carrier_eV": {"HSE06": 5.54, "DD-r²SCAN": 5.96, "HISS": 6.18}, "direct_multiphonon_cross_section_at_300_K_cm²": {"HSE06": "under 1e-24", "DD-r²SCAN": "under 1e-24", "HISS": "under 1e-24", "r²SCAN": 2.9e-24}, "in_HSE06": {"coupling_eV_per_u½Å": 0.015, "coupling_taken_at": "Si_Hf–Sr_Hf(-2)", "Sommerfeld_factor_at_300_K": 0.015}}, "hole_capture": {"reaction": "Si_Hf–Sr_Hf(-2) + h⁺ → Si_Hf–Sr_Hf(-1)", "centre": "attractive", "energy_released_eV": {"HSE06": 1.36, "DD-r²SCAN": 1.73, "HISS": 1.83, "r²SCAN": 0.69}, "barrier_rests_on_an_extended_curve_in": "HSE06, DD-r²SCAN, HISS and r²SCAN", "barrier_on_the_curves_eV": {"HSE06": 0.0, "DD-r²SCAN": 0.04, "HISS": 0.02, "r²SCAN": 0.02}, "Marcus's_barrier_eV": {"HSE06": 0.0, "DD-r²SCAN": 0.01, "HISS": 0.0, "r²SCAN": 0.05}, "emitted_light_eV": {"HSE06": 0.08, "DD-r²SCAN": 0.37, "HISS": 0.31}, "absorbed_light_that_frees_the_carrier_eV": {"HSE06": 3.08, "DD-r²SCAN": 3.47, "HISS": 3.67, "r²SCAN": 2.17}, "doubts_on_the_cross_section": "A value over 1.7e-14 cm² passes what s-wave scattering allows at 300 K, so it only shows that the capture is very fast.", "direct_multiphonon_cross_section_at_300_K_cm²": {"HSE06": 7.8e-13, "DD-r²SCAN": 3e-13, "HISS": 4.4e-13, "r²SCAN": 4.2e-13}, "its_range_among_the_hybrids_in_decades": 0.4, "in_HSE06": {"coupling_eV_per_u½Å": 0.041, "coupling_taken_at": "Si_Hf–Sr_Hf(-1)", "Sommerfeld_factor_at_300_K": 18.0, "coefficient_at_300_K_cm³_per_s": 5.8e-06, "cross_section_cm²": {"150 K": 1.7e-12, "450 K": 4.8e-13}, "its_activation_energy_near_300_K_eV": -0.03}}, "agreement_between_methods": {"the_level_lies": {"in the gap's lower half": "HSE06, DD-r²SCAN, HISS and r²SCAN"}, "the_lower_barrier_on_the_curves_is": {"the hole's": "HSE06, DD-r²SCAN, HISS and r²SCAN"}, "the_electron's_capture_is": {"inverted": "HSE06, DD-r²SCAN, HISS and r²SCAN"}, "the_hole's_capture_is": {"inverted": "HSE06, DD-r²SCAN and HISS", "not inverted": "r²SCAN"}, "range_of_λ_among_the_hybrids_as_percent_of_its_mean": 11}, "atoms_in_HSE06": {"orbital_that_takes_the_carrier": "By Löwdin's projections at x = 0.5 and one k-point, which can make like atoms differ, it has 50% on O12 (mostly p), 28% on O4 (mostly p) and 6% on O14 (mostly p), and 3% on the half of the atoms that is furthest from the defect.", "bonds_and_near_distances_that_change_most_Å_from_-1_to_-2": ["O4–O12 2.07 → 2.45", "O4–Sr1 2.616 → 2.462", "O15–Zr1 2.214 → 2.355", "Zr2–O12 2.150 → 2.014", "Zr1–O4 2.253 → 2.149", "Zr1–O12 2.261 → 2.164", "O13–Zr1 2.049 → 2.133"], "columns": "atom | place at x = 0, in Å from the defect's middle | move to x = 1, in Å | moments at x = 0 and 1, in μB | Bader charges likewise", "nearest_atoms": ["Sr1 | 1.30 -1.04 -0.18 | 0.02 -0.04 0.00 | 0.01 0.00 | 1.61 1.60", "Si1 | -1.30 1.04 0.18 | 0.06 -0.04 -0.01 | 0.01 0.00 | 3.28 3.27", "O1 | -2.04 -0.17 -0.67 | -0.03 -0.01 0.02 | 0.01 0.00 | -1.56 -1.56", "O2 | -0.62 0.36 1.54 | -0.01 0.00 0.05 | 0.01 0.00 | -1.56 -1.56", "O3 | -2.31 2.21 0.86 | 0.03 -0.03 -0.02 | 0.00 0.00 | -1.56 -1.55", "O4 | 0.05 1.17 -0.81 | 0.06 -0.20 0.02 | 0.33 0.00 | -1.34 -1.56", "O5 | -0.07 -2.36 1.19 | 0.00 -0.01 0.01 | 0.00 0.00 | -1.37 -1.37", "O6 | 3.32 -0.14 -1.01 | 0.02 -0.02 0.01 | 0.00 0.00 | -1.37 -1.36", "O7 | 2.06 -0.18 1.92 | 0.00 -0.01 0.00 | 0.00 0.00 | -1.35 -1.35", "O8 | -0.26 -2.34 -1.52 | -0.01 -0.02 0.01 | 0.00 0.00 | -1.38 -1.38", "O9 | 2.62 -2.72 -1.54 | 0.01 -0.02 -0.01 | 0.00 0.00 | -1.39 -1.39", "O10 | 2.75 -2.66 1.14 | 0.01 -0.02 0.01 | 0.00 0.00 | -1.37 -1.37", "O11 | 0.18 2.92 1.23 | -0.01 -0.02 -0.05 | 0.00 0.00 | -1.36 -1.36", "O12 | 0.06 3.11 -1.53 | 0.07 0.15 -0.13 | 0.56 0.00 | -0.98 -1.33", "O13 | 1.95 -0.22 -3.40 | 0.00 0.00 0.01 | 0.00 0.00 | -1.38 -1.39", "Zr1 | 1.10 1.53 -2.77 | -0.10 0.02 0.11 | 0.00 0.00 | 2.73 2.74", "Zr2 | -1.59 3.81 -2.73 | 0.07 -0.01 0.04 | 0.02 0.00 | 2.74 2.73", "O14 | 0.62 5.52 -0.83 | 0.04 0.10 0.07 | 0.04 0.00 | -1.36 -1.37", "O15 | 2.71 2.42 -4.01 | 0.01 0.02 0.00 | 0.00 0.00 | -1.39 -1.39"]}, "curves_in_HSE06": {"columns": "x | Q in u½Å | the cell's energy in eV above its own minimum, of Si_Hf–Sr_Hf(-1) | of Si_Hf–Sr_Hf(-2). Brackets mark a point that the curve leaves out, as one charge's electrons are changing their state there or before it, and a dash one that wasn't obtained.", "points": ["-1.25 | -3.36 | 2.624 | (7.614)", "-0.95 | -2.57 | 1.429 | 5.958", "-0.65 | -1.76 | 0.626 | 4.194", "-0.34 | -0.93 | 0.162 | 2.689", "0.00 | 0.00 | 0.000 | 1.441", "0.25 | 0.67 | 0.076 | 0.793", "0.50 | 1.35 | 0.289 | 0.346", "0.75 | 2.02 | 0.611 | 0.085", "1.00 | 2.69 | 0.991 | 0.000", "1.32 | 3.55 | (1.297) | 0.134", "1.68 | 4.52 | – | 0.593", "2.05 | 5.52 | – | 1.393", "2.44 | 6.58 | – | 2.592"]}, "host_crystal": {"primitive_cell_Å": ["0.0000 5.0511 0.0000", "-0.0077 0.0000 5.0781", "5.2654 0.0000 -0.0080"], "supercell_matrix": [[-2, 1, -1], [1, -2, -1], [-1, -2, 1]], "nearest_image_Å": 12.5, "means_over_directions_in_r²SCAN": {"optical_permittivity": 4.88, "static_permittivity": 23.6, "mean_longitudinal_optical_phonon_meV": 83}, "masses_of_one_band_and_valley_in_HSE06": {"electron": {"density_of_states": 1.8, "harmonic_mean": 1.8}, "hole": {"density_of_states": 2.5, "harmonic_mean": 1.7}}}, "notes_on_the_results": {"notes_with_values_in_HSE06_unless_they_name_another_method": ["Si_Hf–Sr_Hf(-1) is never the lowest charge (a negative U), by at least 0.30 eV: 0 and -2 are equal at 1.65 eV from the valence band's edge."]}, "run_times": ["HSE06 relaxation and search for lower electronic states in our DFT code, 3 runs (144 atoms): 30 to 37 s each on one H100.", "HSE06 in our DFT code: both charges' relaxations, the points of both curves, and the searches for lower electronic states (144 atoms): 226 s on one H100.", "HSE06 relaxation of the perfect supercell, and band edges in the primitive cell, in our DFT code (144 atoms): 24 s on one H200.", "HSE06 electron–phonon couplings with the band edges in our DFT code (144 atoms): 145 s on one H100.", "DD-r²SCAN in our DFT code: both charges' relaxations, the points of both curves, and the searches for lower electronic states (144 atoms): 300 s on one H100.", "DD-r²SCAN relaxation of the perfect supercell, and band edges in the primitive cell, in our DFT code (144 atoms): 24 s on one H200.", "HISS in our DFT code: both charges' relaxations, the points of both curves, and the searches for lower electronic states (144 atoms): 304 s on one H100.", "HISS relaxation of the perfect supercell, and band edges in the primitive cell, in our DFT code (144 atoms): 34 s on one H200.", "r²SCAN in our DFT code: both charges' relaxations, the points of both curves, and the searches for lower electronic states (144 atoms): 806 s on 32 vCPUs (Intel Xeon 6975P-C).", "r²SCAN relaxation of the perfect supercell, and band edges in the primitive cell, in our DFT code (144 atoms): 17 s on 32 vCPUs (AMD EPYC)."]}